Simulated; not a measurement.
{"formula": "KSeO3F", "space_group": "P-3m1", "property": "Bader charges", "method": {"name": "r²SCAN, with Bader's analysis of the density", "program": "our DFT code", "known_error": "In our tests on over 100 crystals, our DFT code's and VASP's mean charges of an element differed by 0.01 e in the median, and by about 0.3 e at most, in perchlorates, where our DFT code's match a calculation with all the electrons."}, "notes": ["A Bader charge is not an oxidation state: in a salt it's usually smaller, and in an alloy it also counts how the atoms share the space.", "Our own script averages the atoms' charges, and gives any maximum of the density on a bond between two like atoms of a non-metal or metalloid to those atoms.", "The remaining notes are on the crystal's structure and ground state.", "The gap in r²SCAN is typically 20 to 30% too narrow, by our tests."], "caution": "The crystal's structure or ground state is in some doubt; see the notes after the results.", "structure": {"cell": {"a": 6.037, "c": 7.876}, "sites": [["K", "1a", 0, 0, 0], ["K", "1b", 0, 0, 0.5], ["Se", "2d", "1/3", "2/3", 0.2148], ["O", "6i", 0.1826, 0.8174, 0.2567], ["F", "2d", "1/3", "2/3", 0.991]], "relaxed_in": "r²SCAN", "starting_structure": "a calculated one, made by putting other elements into a structure from the Materials Project or the Crystallography Open Database and relaxing it with the learned potential PET-OMat"}, "values": {"mean_charges_e": {"K": 0.91, "Se": 2.98, "O": -1.08, "F": -0.65}, "mean_basin_volumes_Å3": {"K": 20.4, "Se": 9.0, "O": 19.6, "F": 18.4}}, "ground_state": {"method": "r²SCAN", "program": "our DFT code", "energy_above_hull_meV_per_atom": 22, "magnetic_order": "none"}, "notes_on_the_results": {"notes": ["The basins leave out 14% of the cell, where the density is under 0.001 electrons per bohr³.", "The remaining notes are on the crystal's structure and ground state.", "The crystal lies 22 meV per atom above another structure of this formula, one built by analogy with a form of KSO₃F, in space group Pnma."]}, "run_times": {"this_property": ["Our DFT code, r²SCAN single point with Bader charges (12 atoms, 144 k-points): 22 s on 4 vCPUs (Intel Xeon)."]}}